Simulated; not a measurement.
{"formula": "Ba3Pt4Al4", "space_group": "Cmcm", "property": "shifts of the vibrations at Γ with pressure", "method": {"name": "harmonic modes at Γ, from force constants by perturbation theory in r²SCAN, in cells with 2% less and more volume, with the shape and atoms relaxed", "program": "The DFT code, with our own scripts for the modes and their slopes", "known_error": "In our only test on a metal, Sb, the slope was nearly twice the measured one, while in 14 insulators without moments, half of 62 measured slopes, all under 10 cm⁻¹ per GPa, were met within 0.4."}, "notes": ["A Grüneisen parameter is −d ln ν/d ln V, and a slope is that times the frequency over the bulk modulus, both at zero pressure and 0 K.", "Under 50 cm⁻¹ neither a Grüneisen parameter nor a slope counts as a value, since a small error in the forces can change them much.", "In our tests, two codes' Grüneisen parameters differed by up to 0.15 for lines above 170 cm⁻¹, and mostly by up to 0.4 for those from 90 to 150, and none under 90 was compared. For a line near 90 cm⁻¹ that pressure softens fast, they were −5.9 and −4.4.", "In our tests on 20 non-magnetic metals in r²SCAN, 1.5 times the k-points along each axis changed the highest line's Grüneisen parameter by 3% or less in 18, and by 10 and 14% in the other two.", "The k-points can move a metal's low modes far: in our tests a denser mesh raised one by half in one metal, and made a large imaginary one real in another.", "The values leave out spin–orbit coupling."], "caution": "Some of these results are doubtful; see the notes after them.", "structure": {"cell": {"a": 10.707, "b": 8.179, "c": 12.011}, "sites": [["Ba", "4c", 0, 0.0085, 0.25], ["Ba", "8e", 0.22, 0, 0], ["Pt", "8f", 0, 0.3113, 0.5735], ["Pt", "8g", 0.189, 0.3322, 0.25], ["Al", "8f", 0, 0.385, 0.1273], ["Al", "8g", 0.1328, 0.6333, 0.25]], "relaxed_in": "r²SCAN", "starting_structure": "a calculated one from the Materials Project"}, "values": {"highest_mode_slope_cm-1_per_GPa": 8.3, "highest_mode_gruneisen_parameter": 1.56, "least_gruneisen_parameter_of_modes_from_50_cm-1": -0.4, "modes": [{"frequency_cm-1": 19, "symmetry": "Ag", "allowed_in": "Raman", "gruneisen_parameter": null, "slope_cm-1_per_GPa": null, "kinetic_energy_and_motion": "Pt 71%, Ba 18%"}, {"frequency_cm-1": 24, "symmetry": "B1u", "allowed_in": "infrared", "gruneisen_parameter": null, "slope_cm-1_per_GPa": null, "kinetic_energy_and_motion": "Ba 89%"}, {"frequency_cm-1": 35, "symmetry": "B2u", "allowed_in": "infrared", "gruneisen_parameter": null, "slope_cm-1_per_GPa": null, "kinetic_energy_and_motion": "Ba 81%, Pt 16%"}, {"frequency_cm-1": 41, "symmetry": "B1g", "allowed_in": "Raman", "gruneisen_parameter": null, "slope_cm-1_per_GPa": null, "kinetic_energy_and_motion": "Pt 74%, Ba 15%"}, {"frequency_cm-1": 42, "symmetry": "Au", "allowed_in": "neither Raman nor infrared", "gruneisen_parameter": null, "slope_cm-1_per_GPa": null, "kinetic_energy_and_motion": "Pt 80%, Ba 17%"}, {"frequency_cm-1": 44, "symmetry": "B3g", "allowed_in": "Raman", "gruneisen_parameter": null, "slope_cm-1_per_GPa": null, "kinetic_energy_and_motion": "Ba 82%, Pt 17%"}, {"frequency_cm-1": 48, "symmetry": "B1g", "allowed_in": "Raman", "gruneisen_parameter": null, "slope_cm-1_per_GPa": null, "kinetic_energy_and_motion": "Ba 89%"}, {"frequency_cm-1": 49, "symmetry": "B2g", "allowed_in": "Raman", "gruneisen_parameter": null, "slope_cm-1_per_GPa": null, "kinetic_energy_and_motion": "Pt 81%"}, {"frequency_cm-1": 56, "symmetry": "B1g", "allowed_in": "Raman", "gruneisen_parameter": -0.4, "slope_cm-1_per_GPa": -0.4, "kinetic_energy_and_motion": "Pt 76%, Ba 21%"}, {"frequency_cm-1": 56, "symmetry": "B3g", "allowed_in": "Raman", "gruneisen_parameter": 1.1, "slope_cm-1_per_GPa": 1.0, "kinetic_energy_and_motion": "Pt 82%"}, {"frequency_cm-1": 60, "symmetry": "B1u", "allowed_in": "infrared", "gruneisen_parameter": 1.2, "slope_cm-1_per_GPa": 1.1, "kinetic_energy_and_motion": "Ba 74%, Pt 24%"}, {"frequency_cm-1": 61, "symmetry": "B3u", "allowed_in": "infrared", "gruneisen_parameter": -0.1, "slope_cm-1_per_GPa": -0.1, "kinetic_energy_and_motion": "Pt 62%, Ba 37%"}, {"frequency_cm-1": 63, "symmetry": "B2g", "allowed_in": "Raman", "gruneisen_parameter": 0.4, "slope_cm-1_per_GPa": 0.4, "kinetic_energy_and_motion": "Pt 84%"}, {"frequency_cm-1": 64, "symmetry": "B1u", "allowed_in": "infrared", "gruneisen_parameter": 1.9, "slope_cm-1_per_GPa": 1.9, "kinetic_energy_and_motion": "Pt 86%"}, {"frequency_cm-1": 71, "symmetry": "Ag", "allowed_in": "Raman", "gruneisen_parameter": 1.3, "slope_cm-1_per_GPa": 1.4, "kinetic_energy_and_motion": "Pt 88%"}, {"frequency_cm-1": 71, "symmetry": "B3u", "allowed_in": "infrared", "gruneisen_parameter": 1.5, "slope_cm-1_per_GPa": 1.7, "kinetic_energy_and_motion": "Pt 52%, Ba 44%"}, {"frequency_cm-1": 71, "symmetry": "Au", "allowed_in": "neither Raman nor infrared", "gruneisen_parameter": 0.5, "slope_cm-1_per_GPa": 0.5, "kinetic_energy_and_motion": "Pt 92%"}, {"frequency_cm-1": 72, "symmetry": "B2u", "allowed_in": "infrared", "gruneisen_parameter": 1.4, "slope_cm-1_per_GPa": 1.6, "kinetic_energy_and_motion": "Pt 87%"}, {"frequency_cm-1": 75, "symmetry": "B2g", "allowed_in": "Raman", "gruneisen_parameter": 0.9, "slope_cm-1_per_GPa": 1.1, "kinetic_energy_and_motion": "Ba 86%"}, {"frequency_cm-1": 78, "symmetry": "B3g", "allowed_in": "Raman", "gruneisen_parameter": 1.6, "slope_cm-1_per_GPa": 1.9, "kinetic_energy_and_motion": "Pt 76%, Ba 20%"}, {"frequency_cm-1": 79, "symmetry": "B1g", "allowed_in": "Raman", "gruneisen_parameter": 1.4, "slope_cm-1_per_GPa": 1.7, "kinetic_energy_and_motion": "Ba 85%, Pt 15%"}, {"frequency_cm-1": 80, "symmetry": "Au", "allowed_in": "neither Raman nor infrared", "gruneisen_parameter": 1.2, "slope_cm-1_per_GPa": 1.5, "kinetic_energy_and_motion": "Ba 76%, Pt 23%"}, {"frequency_cm-1": 81, "symmetry": "B2g", "allowed_in": "Raman", "gruneisen_parameter": 2.6, "slope_cm-1_per_GPa": 3.2, "kinetic_energy_and_motion": "Ba 82%, Pt 17%"}, {"frequency_cm-1": 84, "symmetry": "Ag", "allowed_in": "Raman", "gruneisen_parameter": 1.2, "slope_cm-1_per_GPa": 1.6, "kinetic_energy_and_motion": "Ba 70%, Pt 30%"}, {"frequency_cm-1": 84, "symmetry": "B2u", "allowed_in": "infrared", "gruneisen_parameter": 1.6, "slope_cm-1_per_GPa": 2.1, "kinetic_energy_and_motion": "Ba 90%"}, {"frequency_cm-1": 86, "symmetry": "B3u", "allowed_in": "infrared", "gruneisen_parameter": 1.4, "slope_cm-1_per_GPa": 1.9, "kinetic_energy_and_motion": "Ba 83%, Pt 16%"}, {"frequency_cm-1": 88, "symmetry": "B3g", "allowed_in": "Raman", "gruneisen_parameter": 1.4, "slope_cm-1_per_GPa": 1.9, "kinetic_energy_and_motion": "Pt 78%, Ba 21%"}, {"frequency_cm-1": 90, "symmetry": "B1g", "allowed_in": "Raman", "gruneisen_parameter": 1.7, "slope_cm-1_per_GPa": 2.4, "kinetic_energy_and_motion": "Ba 84%, Pt 15%"}, {"frequency_cm-1": 91, "symmetry": "B1u", "allowed_in": "infrared", "gruneisen_parameter": 1.7, "slope_cm-1_per_GPa": 2.4, "kinetic_energy_and_motion": "Ba 91%"}, {"frequency_cm-1": 91, "symmetry": "B2u", "allowed_in": "infrared", "gruneisen_parameter": 1.0, "slope_cm-1_per_GPa": 1.4, "kinetic_energy_and_motion": "Pt 89%"}, {"frequency_cm-1": 92, "symmetry": "Ag", "allowed_in": "Raman", "gruneisen_parameter": 1.4, "slope_cm-1_per_GPa": 2.1, "kinetic_energy_and_motion": "Pt 74%, Ba 23%"}, {"frequency_cm-1": 94, "symmetry": "B1u", "allowed_in": "infrared", "gruneisen_parameter": 0.4, "slope_cm-1_per_GPa": 0.6, "kinetic_energy_and_motion": "Pt 96%"}, {"frequency_cm-1": 98, "symmetry": "B3g", "allowed_in": "Raman", "gruneisen_parameter": 1.1, "slope_cm-1_per_GPa": 1.6, "kinetic_energy_and_motion": "Ba 62%, Pt 37%"}, {"frequency_cm-1": 102, "symmetry": "B2u", "allowed_in": "infrared", "gruneisen_parameter": 1.6, "slope_cm-1_per_GPa": 2.5, "kinetic_energy_and_motion": "Ba 60%, Pt 39%"}, {"frequency_cm-1": 103, "symmetry": "B1g", "allowed_in": "Raman", "gruneisen_parameter": 0.9, "slope_cm-1_per_GPa": 1.5, "kinetic_energy_and_motion": "Pt 92%"}, {"frequency_cm-1": 103, "symmetry": "B3u", "allowed_in": "infrared", "gruneisen_parameter": 0.7, "slope_cm-1_per_GPa": 1.1, "kinetic_energy_and_motion": "Pt 94%"}, {"frequency_cm-1": 104, "symmetry": "Ag", "allowed_in": "Raman", "gruneisen_parameter": 1.4, "slope_cm-1_per_GPa": 2.3, "kinetic_energy_and_motion": "Ba 58%, Pt 41%"}, {"frequency_cm-1": 106, "symmetry": "Ag", "allowed_in": "Raman", "gruneisen_parameter": 1.4, "slope_cm-1_per_GPa": 2.3, "kinetic_energy_and_motion": "Pt 78%, Ba 19%"}, {"frequency_cm-1": 106, "symmetry": "B2u", "allowed_in": "infrared", "gruneisen_parameter": 1.2, "slope_cm-1_per_GPa": 2.0, "kinetic_energy_and_motion": "Pt 82%, Ba 15%"}, {"frequency_cm-1": 217, "symmetry": "B1u", "allowed_in": "infrared", "gruneisen_parameter": 1.22, "slope_cm-1_per_GPa": 4.1, "kinetic_energy_and_motion": "Al 91%"}, {"frequency_cm-1": 222, "symmetry": "B3g", "allowed_in": "Raman", "gruneisen_parameter": 0.94, "slope_cm-1_per_GPa": 3.2, "kinetic_energy_and_motion": "Al 98%"}, {"frequency_cm-1": 222, "symmetry": "B2g", "allowed_in": "Raman", "gruneisen_parameter": 1.01, "slope_cm-1_per_GPa": 3.5, "kinetic_energy_and_motion": "Al 95%"}, {"frequency_cm-1": 226, "symmetry": "Au", "allowed_in": "neither Raman nor infrared", "gruneisen_parameter": 0.92, "slope_cm-1_per_GPa": 3.2, "kinetic_energy_and_motion": "Al 97%"}, {"frequency_cm-1": 240, "symmetry": "Ag", "allowed_in": "Raman", "gruneisen_parameter": 1.48, "slope_cm-1_per_GPa": 5.5, "kinetic_energy_and_motion": "Al 90%"}, {"frequency_cm-1": 241, "symmetry": "B3u", "allowed_in": "infrared", "gruneisen_parameter": 1.34, "slope_cm-1_per_GPa": 5.0, "kinetic_energy_and_motion": "Al 94%"}, {"frequency_cm-1": 241, "symmetry": "B2u", "allowed_in": "infrared", "gruneisen_parameter": 1.36, "slope_cm-1_per_GPa": 5.1, "kinetic_energy_and_motion": "Al 92%"}, {"frequency_cm-1": 243, "symmetry": "B1g", "allowed_in": "Raman", "gruneisen_parameter": 1.44, "slope_cm-1_per_GPa": 5.4, "kinetic_energy_and_motion": "Al 92%"}, {"frequency_cm-1": 256, "symmetry": "B1g", "allowed_in": "Raman", "gruneisen_parameter": 1.31, "slope_cm-1_per_GPa": 5.2, "kinetic_energy_and_motion": "Al 90%"}, {"frequency_cm-1": 258, "symmetry": "B3u", "allowed_in": "infrared", "gruneisen_parameter": 1.34, "slope_cm-1_per_GPa": 5.3, "kinetic_energy_and_motion": "Al 88%"}, {"frequency_cm-1": 265, "symmetry": "Au", "allowed_in": "neither Raman nor infrared", "gruneisen_parameter": 0.98, "slope_cm-1_per_GPa": 4.0, "kinetic_energy_and_motion": "Al 96%"}, {"frequency_cm-1": 266, "symmetry": "B2g", "allowed_in": "Raman", "gruneisen_parameter": 1.07, "slope_cm-1_per_GPa": 4.4, "kinetic_energy_and_motion": "Al 97%"}, {"frequency_cm-1": 275, "symmetry": "B1u", "allowed_in": "infrared", "gruneisen_parameter": 0.68, "slope_cm-1_per_GPa": 2.9, "kinetic_energy_and_motion": "Al 94%"}, {"frequency_cm-1": 278, "symmetry": "B3g", "allowed_in": "Raman", "gruneisen_parameter": 1.05, "slope_cm-1_per_GPa": 4.5, "kinetic_energy_and_motion": "Al 95%"}, {"frequency_cm-1": 282, "symmetry": "Ag", "allowed_in": "Raman", "gruneisen_parameter": 1.33, "slope_cm-1_per_GPa": 5.8, "kinetic_energy_and_motion": "Al 96%"}, {"frequency_cm-1": 288, "symmetry": "B2u", "allowed_in": "infrared", "gruneisen_parameter": 1.35, "slope_cm-1_per_GPa": 6.0, "kinetic_energy_and_motion": "Al 95%"}, {"frequency_cm-1": 301, "symmetry": "B3g", "allowed_in": "Raman", "gruneisen_parameter": 1.35, "slope_cm-1_per_GPa": 6.3, "kinetic_energy_and_motion": "Al 95%"}, {"frequency_cm-1": 305, "symmetry": "B1u", "allowed_in": "infrared", "gruneisen_parameter": 1.52, "slope_cm-1_per_GPa": 7.2, "kinetic_energy_and_motion": "Al 98%"}, {"frequency_cm-1": 314, "symmetry": "B2u", "allowed_in": "infrared", "gruneisen_parameter": 1.37, "slope_cm-1_per_GPa": 6.7, "kinetic_energy_and_motion": "Al 97%"}, {"frequency_cm-1": 317, "symmetry": "B1g", "allowed_in": "Raman", "gruneisen_parameter": 1.64, "slope_cm-1_per_GPa": 8.0, "kinetic_energy_and_motion": "Al 100%"}, {"frequency_cm-1": 318, "symmetry": "B3u", "allowed_in": "infrared", "gruneisen_parameter": 1.66, "slope_cm-1_per_GPa": 8.2, "kinetic_energy_and_motion": "Al 100%"}, {"frequency_cm-1": 321, "symmetry": "Ag", "allowed_in": "Raman", "gruneisen_parameter": 1.52, "slope_cm-1_per_GPa": 7.6, "kinetic_energy_and_motion": "Al 98%"}, {"frequency_cm-1": 342, "symmetry": "B2u", "allowed_in": "infrared", "gruneisen_parameter": 1.7, "slope_cm-1_per_GPa": 8.9, "kinetic_energy_and_motion": "Al 95%"}, {"frequency_cm-1": 344, "symmetry": "Ag", "allowed_in": "Raman", "gruneisen_parameter": 1.56, "slope_cm-1_per_GPa": 8.3, "kinetic_energy_and_motion": "Al 94%"}], "bulk_modulus_GPa": 65, "percent_change_of_axes_for_1_percent_of_volume": {"a": 0.27, "b": 0.32, "c": 0.4}}, "ground_state": {"method": "r²SCAN", "program": "dft", "energy_above_hull_meV_per_atom": 16, "magnetic_order": "none"}, "notes_on_the_results": {"notes": ["If it's really a metal, free electrons largely hide the infrared lines.", "The lowest frequency is too near zero to tell whether the crystal would distort, since for such a vibration a real one under 20 cm⁻¹ can't be told from an imaginary one.", "A separate calculation of its harmonic spectrum, by frozen waves, found no imaginary mode at its own wavevectors."]}, "run_times": {"this_property": ["r²SCAN relaxation in a fixed cell, 8 runs (22 atoms, 180 k-points): from 25 s to 65 s (both of those: 3 steps) on 16 vCPUs, summing to 5.0 min.", "r²SCAN DFPT Γ-point phonons with their ground state, 3 runs (22 atoms, 180 k-points): 1.9 to 2.6 h each on 16 vCPUs (Intel Xeon), summing to 7.0 h.", "Together these used 114 vCPU-hours."]}}